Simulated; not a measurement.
{"formula": "Mn4Ni15Ga", "space_group": "P4/mmm", "property": "electric field gradients and quadrupole couplings", "method": {"name": "r²SCAN", "program": "our DFT code", "known_error": "In our tests on 74 crystals, none a known magnet or with a U, 83 quadrupole couplings lay typically 10% from the measured ones, but small ones can be far off, and in four salts with nearly degenerate d orbitals Fe's Mössbauer splittings were mostly 1.6 to 3 times too large."}, "notes": ["The gradients are for atoms at rest. Vzz is the tensor's principal value of largest size. A coupling is the size of eQVzz/h, for the isotope's tabulated quadrupole moment Q (Stone, IAEA, INDC(NDS)-0833, 2021). A site's number counts its element's sites in the structure's order.", "The gradients are those of the magnetic state, whose order, uneven filling of the orbitals or slight distortion can give a site a gradient or an asymmetry that the structure's symmetry forbids. Where it makes a site's atoms differ, the largest is given. An NQR line leaves out the hyperfine field of that order, which would split it.", "The remaining notes are on the crystal's structure and ground state.", "r²SCAN can give a metal moments that are too large, or that the real one lacks, and can choose the wrong order."], "caution": "Some of these results are doubtful; see the notes after them.", "structure": {"cell": {"a": 3.552, "c": 17.677}, "sites": [["Mn", "2g", 0, 0, 0.1993], ["Mn", "2g", 0, 0, 0.3998], ["Ni", "1c", 0.5, 0.5, 0], ["Ni", "2e", 0, 0.5, 0.5], ["Ni", "2h", 0.5, 0.5, 0.1988], ["Ni", "2h", 0.5, 0.5, 0.3997], ["Ni", "4i", 0, 0.5, 0.0991], ["Ni", "4i", 0, 0.5, 0.2994], ["Ga", "1a", 0, 0, 0]], "relaxed_in": "r²SCAN", "starting_structure": "a calculated one from the Alexandria database"}, "values": {"sites": {"Mn1": {"Vzz_1e21_V_per_m2": 0.02}, "Mn2": {"Vzz_1e21_V_per_m2": -0.01}, "Ni1": {"Vzz_1e21_V_per_m2": -0.78, "asymmetry": 0.0, "isotope": "61Ni", "quadrupole_coupling_size_MHz": 3.07, "highest_NQR_line_MHz": 1.54}, "Ni2": {"Vzz_1e21_V_per_m2": 1.04, "asymmetry": 0.01, "isotope": "61Ni", "quadrupole_coupling_size_MHz": 4.07, "highest_NQR_line_MHz": 2.04}, "Ni3": {"Vzz_1e21_V_per_m2": 1.14, "asymmetry": 0.0, "isotope": "61Ni", "quadrupole_coupling_size_MHz": 4.47, "highest_NQR_line_MHz": 2.24}, "Ni4": {"Vzz_1e21_V_per_m2": 1.02, "asymmetry": 0.0, "isotope": "61Ni", "quadrupole_coupling_size_MHz": 4.0, "highest_NQR_line_MHz": 2.0}, "Ni5": {"Vzz_1e21_V_per_m2": -0.2, "asymmetry": 0.18, "isotope": "61Ni", "quadrupole_coupling_size_MHz": 0.79, "highest_NQR_line_MHz": 0.397}, "Ni6": {"Vzz_1e21_V_per_m2": 1.11, "asymmetry": 0.12, "isotope": "61Ni", "quadrupole_coupling_size_MHz": 4.34, "highest_NQR_line_MHz": 2.17}, "Ga": {"Vzz_1e21_V_per_m2": 0.03}}}, "ground_state": {"method": "r²SCAN", "program": "our DFT code", "energy_above_hull_meV_per_atom": 1, "magnetic_order": "ferromagnetic"}, "notes_on_the_results": {"notes": ["By Löwdin's projections, Ga's p orbital along the axis of Vzz holds 0.95 electrons, and the two across it 0.90 each on average. These counts move charge from anions to cations, so they compare only between sites with like neighbours, and to about 0.03 electron. In our tests an imbalance of under 0.2 electron followed the gradient poorly.", "The gradient at Ni1, Ni2, Ni3, Ni4, Ni5 and Ni6 is less sure than the known error says. In our repeats of gradients over 0.3 × 10²¹ V/m² that passed our other checks, our DFT code's and VASP's sizes differed by over a quarter at 17 of 48 sites of Ni and 12 of 44 of Ir, against 4% of all others.", "At Mn1, Mn2, Ni1, Ni2, Ni3, Ni4, Ni5 and Ni6, a coarser mesh of k-points may change the gradient by up to a quarter, or by 0.04 × 10²¹ V/m² where it is small.", "At Mn1 the asymmetry comes out as 0.00, and 55Mn's coupling and highest NQR line as 0.186 and 0.056 MHz. Only Vzz is given as a value, and it shows only that the gradient is near zero, since in a metal so small a one may be mostly the k-mesh's noise.", "At Mn2 the asymmetry comes out as 0.00, and 55Mn's coupling and highest NQR line as 0.089 and 0.027 MHz. Only Vzz is given as a value, and it shows only that the gradient is near zero, since in a metal so small a one may be mostly the k-mesh's noise.", "At Ga the asymmetry comes out as 0.00, with Vzz along c, and 69Ga's coupling and highest NQR line as 0.115 and 0.057 MHz. Only Vzz is given as a value, and it shows only that the gradient is near zero, since in a metal so small a one may be mostly the k-mesh's noise."]}, "run_times": {"this_property": ["Our DFT code, r²SCAN single point with electric field gradients, 2 runs (20 atoms, spin-polarised): 72 s (900 k-points) and 87 s (392 k-points) on 16 vCPUs.", "Our DFT code, r²SCAN single point (20 atoms, 968 k-points, spin-polarised): 3.6 min on 16 vCPUs (AMD EPYC).", "Together these used 99 vCPU-minutes."]}}